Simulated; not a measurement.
{"film": "amorphous Ta₂O₅", "guest": "Rh", "charge": "0", "method": "Plane-wave PAW DFT in our DFT code, at Γ, in fixed periodic cells with one added atom of the guest. Many starts were proposed by a learned potential, and r²SCAN found every structure here, with a cutoff of 330 eV, coarse grids and a held total spin. Energies are single points at those structures, with a free spin and the program's search for lower electronic states, in r²SCAN, r²SCAN+rVV10 and PBEsol at 570 eV, and in HSE06 and DD-PBE0 at 510 eV. (The cutoffs are smooth, and the program's warnings quote their upper ends, 10% higher.) Another method may prefer another site, spin or path than r²SCAN's. DD-PBE0 is PBE0 with 1/ε∞ of exact exchange, here 0.23. A full shell with a wide gap was tested for a magnetic state only in r²SCAN. There is no spin–orbit coupling, and no thermal or zero-point term. A cell's highest filled and lowest empty Kohn–Sham levels are given where they lie at the guest, shifted for its images, which can put them outside the gap.", "cells": "The film is modelled by 6 periodic cells, with no surface, which were chosen from 8 for a low energy and a wide gap. First the learned potential PET-MAD-S 1.6 quenched them from the melt at a median rate of about 70 K/ps, with springs to keep hot anions from pairing. r²SCAN, in an earlier build of our DFT code, then aged each by keeping whichever of over 100 local disturbances lowered it, and r²SCAN+rVV10 relaxed it to zero stress. This record uses 3 of them.", "check_against_measurements": "This film and charge haven't been checked. In the method's main check, which it missed, singly charged ions' barriers in SiO₂ and As₂Se₃ were about a quarter too low. Six looser comparisons were from 56% too low to 31% too high, and four disputed or doubtful measurements were missed by factors of 2 to 9.", "known_errors": "Cells' barriers scatter by a median 21% of their mean. A missed chain leaves a barrier too high, and a missed site too low. Searched twice as hard from another seed, 11 barriers under 2.8 eV moved by a mean of 7% (37% at worst). Higher ones are usually too high: 11 moved by a mean of 12% (39% at worst), mostly downwards. The RPA, at r²SCAN's structures, differed from 113 full shells' barriers by a mean of 4%, and VASP's r²SCAN from 14 barriers by 1%. In cells four times as large, 9 barriers at charge +1 moved by a mean of 1.4%, and 3 other saddles weren't found again. Real films have rarer and deeper traps, and other defects, than a few small cells do.", "film_alone": {"atoms_in_a_cell": {"O": 75, "Ta": 30}, "density_g_per_cm3": 7.82, "r²SCAN_permittivity_at_Γ_as_a_median_of_three_cells": {"static": 22.33, "optical": 4.35}, "gap_at_Γ_eV": {"r²SCAN": 3.74, "r²SCAN+rVV10": 3.73, "PBEsol": 3.27, "HSE06": 4.81, "DD-PBE0": 5.39}}, "definitions": "A cell's barrier is the highest top on the lowest chain of hops found that takes the guest from its lowest site to a site at least 10 Å away, and counts from the lowest site. The search, in r²SCAN, pulled the guest from the low sites in many directions, ran elastic bands between some of them, converged the saddles that mattered, and relaxed to both sides of each. The other methods were run only at the first site and r²SCAN's one or two highest tops, so they can miss their own highest. It's that atom's own barrier, with no field and no other defect. The charge is the whole cell's, and the barrier has no correction for its images. The film's strain energy is that of its atoms as they stand, with the guest taken away, over the untouched film. Its lasting change compares the last site with the first, each emptied and relaxed. Two of the film's atoms count as bonded up to 0.33 Å over their covalent radii's sum, unless both are Si, Ge, B or P and they share two or more N, O or C neighbours. A bond is listed as broken or made only if their distance also changes by over 0.5 Å, and a metal's contacts with metals, Si or Ge aren't listed.", "this_charge's_mean_energy_over_the_stablest_at_mid-gap_eV": {"r²SCAN": 1.1, "HSE06": 1.78}, "mean_barrier_eV": {"r²SCAN": 1.25, "r²SCAN+rVV10": 1.26, "PBEsol": 1.23, "HSE06": 1.17, "DD-PBE0": 1.18}, "methods_spread_percent_of_r²SCAN's": 7, "methods_agree_on_the_cells'_order": false, "rates": {"about": "log₁₀ of the rate a second of such a move, from each method's mean barrier, with an assumed prefactor of 10¹³ a second, no field, and the film and the charge unchanged. An error of 0.2 eV is 1.5 powers of ten at 400 °C.", "100 °C": {"r²SCAN": -3.9, "r²SCAN+rVV10": -4.0, "PBEsol": -3.6, "HSE06": -2.8, "DD-PBE0": -2.9, "r²SCAN's_slowest_and_fastest_cells": [-4.3, -3.6]}, "400 °C": {"r²SCAN": 3.6, "r²SCAN+rVV10": 3.6, "PBEsol": 3.8, "HSE06": 4.2, "DD-PBE0": 4.2, "r²SCAN's_slowest_and_fastest_cells": [3.4, 3.8]}}, "by_cell": {"cell 1": {"search": "178 pulls and 15 bands met 93 sites and 16 converged saddles, in 5,395 force calls, of which the last 4,253 gained little or nothing.", "barrier_eV": {"r²SCAN": 1.24, "r²SCAN+rVV10": 1.26, "PBEsol": 1.38, "HSE06": 1.09, "DD-PBE0": 1.11}, "r²SCAN": {"lowest_site": {"film's_bonds_changed": "none", "neighbours_Å": "O 2.13, O 2.19, O 2.28, O 2.32, Ta 2.57", "guest's_Bader_charge_e": 0.42, "cell's_moment_μB": 1.0, "guest's_Hirshfeld_moment_μB": 0.86, "highest_filled_level": {"over_the_film's_valence_edge_eV": 2.26, "share_on_the_guest": 0.61}, "film's_strain_energy_eV": 0.63, "atoms_within_3.6_Å_of_the_guest_xyz": "O -1.06 1.17 1.42; O 1.42 -1.55 -0.63; O 1.55 1.67 -0.13; O -1.10 -1.97 -0.54; Ta 2.41 0.09 -0.87; Ta -0.84 -0.53 2.48; O -0.76 1.50 -2.35; O 0.12 -2.13 2.19; O -2.68 -1.16 1.43; O -2.91 -0.18 -1.61; O 0.69 0.19 3.30; Ta 0.41 -3.18 -1.12; O 1.81 -0.25 -2.91; Ta -2.96 -1.75 -0.62; Ta -1.69 2.93 1.13"}, "highest_top": {"distance_from_the_lowest_site_Å": 6.8, "film's_bonds_changed_since_then": {"broken": {"Ta–O": 2}, "made": {"Ta–O": 1}}, "neighbours_Å": "O 2.07, O 2.54", "guest's_Bader_charge_e": 0.33, "cell's_moment_μB": 1.0, "guest's_Hirshfeld_moment_μB": 0.98, "highest_filled_level": {"over_the_film's_valence_edge_eV": 2.11, "share_on_the_guest": 0.8}, "lowest_empty_level": {"over_the_film's_valence_edge_eV": 3.7, "share_on_the_guest": 0.59}, "film's_strain_energy_eV": 1.0, "atoms_within_3.6_Å_of_the_guest_xyz": "O -0.97 -1.71 -0.67; O -1.80 0.08 1.79; Ta 0.47 -2.63 0.35; O -1.15 2.34 0.70; O 2.06 1.75 0.28; Ta -1.24 -0.85 -2.32; O 1.02 -1.92 1.96; O 1.49 -2.14 -1.34; O 0.83 1.27 2.66; O -0.28 0.55 -3.10; Ta -0.93 1.79 2.46; O -2.91 -0.10 -1.70; O -0.12 2.88 -1.74; O 3.08 -0.30 1.76"}, "hops": [{"top_eV": 0.88, "neighbours_at_the_top_Å": "O 2.11, O 2.14, O 2.28, O 2.36, Ta 2.53", "next_site_eV": 0.14, "neighbours_there_Å": "O 2.05, O 2.06, O 2.26", "guest_moves_Å": 2.1, "film's_largest_move_Å": 0.2}, {"top_eV": 0.59, "neighbours_at_the_top_Å": "O 2.16, O 2.18, O 2.30, Ta 2.41, O 2.64", "next_site_eV": 0.09, "neighbours_there_Å": "O 2.15, O 2.18, Ta 2.34, O 2.34, O 2.42, O 2.64", "guest_moves_Å": 2.0, "film's_largest_move_Å": 0.3}, {"top_eV": 0.46, "neighbours_at_the_top_Å": "O 2.09, Ta 2.29, O 2.33, O 2.39, O 2.40, O 2.45", "next_site_eV": 0.13, "neighbours_there_Å": "O 2.02, O 2.08, O 2.29, Ta 2.41", "guest_moves_Å": 1.2, "film's_largest_move_Å": 1.0}, {"top_eV": 0.44, "top_is": "the highest point of a pull or a band, as no saddle converged", "neighbours_at_the_top_Å": "O 2.08, O 2.09, O 2.29, Ta 2.36, O 2.67", "next_site_eV": 0.3, "neighbours_there_Å": "O 2.07, O 2.10, O 2.33, O 2.37, Ta 2.43", "guest_moves_Å": 0.9, "film's_largest_move_Å": 1.0}, {"top_eV": 1.24, "neighbours_at_the_top_Å": "O 2.07, O 2.54", "next_site_eV": 0.23, "neighbours_there_Å": "O 2.08, O 2.08, O 2.31, Ta 2.41", "guest_moves_Å": 6.7, "film's_largest_move_Å": 1.1, "lesser_sites_passed": 4}], "film's_bonds_changed_at_the_end": {"broken": {"Ta–O": 2}, "made": {"Ta–O": 1}}, "lasting_change_in_the_film_eV": 0.0}}, "cell 2": {"search": "345 pulls and 20 bands met 100 sites and 22 converged saddles, in 8,789 force calls, of which the last 3,958 gained little or nothing.", "barrier_eV": {"r²SCAN": 1.28, "r²SCAN+rVV10": 1.27, "PBEsol": 1.18, "HSE06": 1.26, "DD-PBE0": 1.26}, "r²SCAN": {"lowest_site": {"film's_bonds_changed": "none", "neighbours_Å": "O 2.07, O 2.11, O 2.29, Ta 2.55, O 2.56, Ta 2.68", "guest's_Bader_charge_e": 0.37, "cell's_moment_μB": 1.0, "guest's_Hirshfeld_moment_μB": 0.83, "highest_filled_level": {"over_the_film's_valence_edge_eV": 1.79, "share_on_the_guest": 0.77}, "lowest_empty_level": {"over_the_film's_valence_edge_eV": 3.43, "share_on_the_guest": 0.57}, "film's_strain_energy_eV": 0.95, "atoms_within_3.6_Å_of_the_guest_xyz": "O -1.58 0.27 -1.32; O 1.55 0.42 1.38; O 0.69 1.46 -1.63; Ta -2.17 1.32 0.19; O 0.69 -2.46 0.00; Ta 2.01 1.76 -0.19; Ta -0.28 0.52 -2.98; O 2.96 0.13 -0.97; O -1.50 1.96 1.99; O -0.39 -1.05 2.97; O 0.98 2.95 0.92; O -3.18 -0.06 0.85; O 0.88 -0.87 -3.16; Ta 1.35 -0.14 3.13; O -1.37 3.15 -0.42; O -2.04 -2.39 -1.68"}, "highest_top": {"distance_from_the_lowest_site_Å": 3.5, "film's_bonds_changed_since_then": "none", "neighbours_Å": "O 2.09, O 2.14, O 2.25, Ta 2.48, O 2.56", "guest's_Bader_charge_e": 0.41, "cell's_moment_μB": 1.0, "guest's_Hirshfeld_moment_μB": 0.85, "highest_filled_level": {"over_the_film's_valence_edge_eV": 2.37, "share_on_the_guest": 0.73}, "lowest_empty_level": {"over_the_film's_valence_edge_eV": 3.4, "share_on_the_guest": 0.5}, "film's_strain_energy_eV": 0.76, "atoms_within_3.6_Å_of_the_guest_xyz": "O 1.09 -0.37 -1.75; O 0.98 -1.23 1.45; O -0.38 1.93 1.09; Ta 1.90 -1.55 -0.34; O -2.03 -0.67 1.41; O -1.35 1.41 -2.14; Ta -0.45 -0.13 -2.87; O 1.48 2.40 -0.82; Ta -1.98 1.18 1.94; O -2.17 -0.81 -2.00; O -0.35 0.43 3.03; O -2.64 1.74 0.10; O 0.84 -2.98 -1.21; Ta 0.54 3.38 0.40; Ta 1.40 -0.66 3.21; O 3.53 -0.55 0.24"}, "hops": [{"top_eV": 1.28, "neighbours_at_the_top_Å": "O 2.09, O 2.14, O 2.25, Ta 2.48, O 2.56", "next_site_eV": 0.67, "neighbours_there_Å": "O 2.07, O 2.31, O 2.33, O 2.60, Ta 2.63", "guest_moves_Å": 5.6, "film's_largest_move_Å": 0.5, "lesser_sites_passed": 5}, {"top_eV": 1.03, "neighbours_at_the_top_Å": "O 2.14, O 2.21, O 2.29, O 2.46, O 2.67", "next_site_eV": 0.5, "neighbours_there_Å": "O 2.08, O 2.22, O 2.40, O 2.44, Ta 2.56", "guest_moves_Å": 1.7, "film's_largest_move_Å": 0.4}, {"top_eV": 0.91, "neighbours_at_the_top_Å": "O 2.20, O 2.41, O 2.44, O 2.51, Ta 2.51, O 2.54", "next_site_eV": 0.48, "neighbours_there_Å": "O 2.12, O 2.17, O 2.28", "guest_moves_Å": 2.1, "film's_largest_move_Å": 0.4, "lesser_sites_passed": 1}, {"top_eV": 1.02, "neighbours_at_the_top_Å": "O 2.15, O 2.24, O 2.34, O 2.35, Ta 2.47", "next_site_eV": 0.23, "neighbours_there_Å": "O 2.06, O 2.08, O 2.43, Ta 2.46", "guest_moves_Å": 2.6, "film's_largest_move_Å": 0.8, "lesser_sites_passed": 1}, {"top_eV": 0.57, "neighbours_at_the_top_Å": "O 2.21, O 2.26, O 2.32, O 2.37", "next_site_eV": 0.51, "neighbours_there_Å": "O 2.13, O 2.29, O 2.30, O 2.40, Ta 2.66", "guest_moves_Å": 1.1, "film's_largest_move_Å": 1.0}], "film's_bonds_changed_at_the_end": {"broken": {"Ta–O": 2}, "made": {"Ta–O": 1}}, "lasting_change_in_the_film_eV": 0.0}}, "cell 3": {"search": "250 pulls and 17 bands met 93 sites and 14 converged saddles, in 6,394 force calls, of which the last 4,254 gained little or nothing.", "barrier_eV": {"r²SCAN": 1.23, "r²SCAN+rVV10": 1.25, "PBEsol": 1.13, "HSE06": 1.15, "DD-PBE0": 1.16}, "r²SCAN": {"lowest_site": {"film's_bonds_changed": "none", "neighbours_Å": "O 2.12, O 2.27, O 2.35, O 2.46, Ta 2.57", "guest's_Bader_charge_e": 0.29, "cell's_moment_μB": 1.0, "guest's_Hirshfeld_moment_μB": 0.87, "highest_filled_level": {"over_the_film's_valence_edge_eV": 2.27, "share_on_the_guest": 0.61}, "film's_strain_energy_eV": 0.96, "atoms_within_3.6_Å_of_the_guest_xyz": "O 0.80 -1.49 1.29; O -1.04 1.35 -1.50; O 1.60 0.10 -1.73; O -1.17 -0.01 2.16; Ta -0.06 -2.57 -0.14; O 0.13 -1.87 -2.07; Ta 0.71 -0.15 2.74; O 1.11 2.62 -0.72; Ta 0.78 1.72 -2.34; O -2.98 0.48 0.10; Ta -2.72 -0.82 1.36; O -1.70 -2.51 1.08; O 2.46 0.51 2.34; Ta -2.54 2.33 -0.70"}, "highest_top": {"distance_from_the_lowest_site_Å": 4.3, "film's_bonds_changed_since_then": "none", "neighbours_Å": "O 2.09, O 2.11, O 2.49, O 2.55, Ta 2.58, O 2.65", "guest's_Bader_charge_e": 0.34, "cell's_moment_μB": 1.0, "guest's_Hirshfeld_moment_μB": 0.83, "highest_filled_level": {"over_the_film's_valence_edge_eV": 2.34, "share_on_the_guest": 0.74}, "lowest_empty_level": {"over_the_film's_valence_edge_eV": 3.34, "share_on_the_guest": 0.54}, "film's_strain_energy_eV": 0.64, "atoms_within_3.6_Å_of_the_guest_xyz": "O 1.32 1.12 -1.18; O -1.69 -1.26 0.03; O -1.25 1.34 1.67; O 2.10 -0.99 1.06; Ta -0.41 1.71 -1.88; O -1.32 -0.02 -2.29; Ta -2.23 -0.36 1.60; Ta 2.69 -0.23 -0.69; O 1.78 -1.36 -1.92; O -1.91 2.23 -0.75; Ta -1.85 -1.81 -1.96; O -1.11 -1.16 2.83; O 0.32 3.24 -0.34; Ta -1.24 3.08 0.88"}, "hops": [{"top_eV": 0.77, "top_is": "the highest point of a pull or a band, as no saddle converged", "neighbours_at_the_top_Å": "O 2.17, O 2.22, O 2.29, O 2.58, Ta 2.64", "next_site_eV": 0.56, "neighbours_there_Å": "O 2.14, O 2.22, O 2.48, Ta 2.65", "guest_moves_Å": 1.7, "film's_largest_move_Å": 0.3}, {"top_eV": 1.23, "neighbours_at_the_top_Å": "O 2.09, O 2.11, O 2.49, O 2.55, Ta 2.58, O 2.65", "next_site_eV": 0.68, "neighbours_there_Å": "O 2.03, O 2.19, O 2.33", "guest_moves_Å": 3.6, "film's_largest_move_Å": 0.6, "lesser_sites_passed": 3}, {"top_eV": 1.08, "top_is": "the highest point of a pull or a band, as no saddle converged", "neighbours_at_the_top_Å": "O 2.13, O 2.24, O 2.40, O 2.49, Ta 2.63", "next_site_eV": 0.44, "neighbours_there_Å": "O 2.07, O 2.08, O 2.37, Ta 2.54", "guest_moves_Å": 3.0, "film's_largest_move_Å": 0.5, "lesser_sites_passed": 1}, {"top_eV": 0.86, "neighbours_at_the_top_Å": "O 2.07, O 2.10, Ta 2.57, O 2.68", "next_site_eV": 0.63, "neighbours_there_Å": "O 2.00, O 2.05, Ta 2.56", "guest_moves_Å": 1.9, "film's_largest_move_Å": 0.4, "lesser_sites_passed": 2}, {"top_eV": 0.92, "neighbours_at_the_top_Å": "O 2.00, O 2.27, O 2.35", "next_site_eV": 0.71, "neighbours_there_Å": "O 2.04, O 2.15, O 2.50", "guest_moves_Å": 1.3, "film's_largest_move_Å": 0.2}, {"top_eV": 0.95, "neighbours_at_the_top_Å": "O 2.15, O 2.27, O 2.29, Ta 2.48, O 2.62", "next_site_eV": 0.94, "neighbours_there_Å": "O 2.18, O 2.25, O 2.42, O 2.42, Ta 2.47", "guest_moves_Å": 1.0, "film's_largest_move_Å": 0.4}], "film's_bonds_changed_at_the_end": "none", "lasting_change_in_the_film_eV": 0.0}}}, "run_times": ["further relaxations at one charge, in r²SCAN at the searches' cutoff, in our DFT code, 3 runs (106 atoms): 119 to 141 s each on one H100.", "a stretch of the search for hops, in r²SCAN at the searches' cutoff, in our DFT code, 3 runs (106 atoms): 1,260 to 2,415 s each on one H100.", "bands that could complete a lower chain, in r²SCAN at the searches' cutoff, in our DFT code, 3 runs (106 atoms): 71 to 150 s each on one H100.", "single points in r²SCAN, with the search for lower states, in our DFT code, 9 runs (105 to 106 atoms): 163 to 890 s each on 8 vCPUs (AMD EPYC, AMD EPYC 9755).", "single points in r²SCAN, then r²SCAN+rVV10, then PBEsol, with the search for lower states, in our DFT code, 7 runs (106 atoms): 243 to 359 s each on 8 vCPUs (AMD EPYC, AMD EPYC 9755, Intel Xeon).", "single points in HSE06, then DD-PBE0, with the search for lower states, in our DFT code, 7 runs (106 atoms): 29 to 38 s each on one H100.", "relaxations of the film with the guest taken out, in r²SCAN at the searches' cutoff, in our DFT code, 3 runs (105 atoms): 172 to 363 s each on 4 vCPUs (AMD EPYC 9755, Intel Xeon)."]}